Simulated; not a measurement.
{"formula": "ZnNbF6", "space_group": "C2/m", "property": "effective masses", "method": {"name": "r²SCAN without spin–orbit coupling or phonons, as the bare bands' conductivity masses, averaged over each edge's carriers at 300 K", "program": "The DFT code and BoltzTraP2 26.3.1", "known_error": "We have no test on magnets or on bands as narrow as its electrons' and holes', whose masses depend strongly on the functional, and whose real carriers often hop as small polarons."}, "notes": ["A carrier's mass is the harmonic mean over directions.", "The distance to the next band is the least at one k-point, among the states within 0.1 eV of the edge.", "A density-of-states mass is that of one band with both spins which would hold as many carriers.", "The moments are held in their order, which a real crystal may have lost at 300 K. Another order, even of nearly the same energy, can halve or double a heavy mass.", "Coordinates of k are in the reciprocal axes of the conventional cell.", "The remaining notes are on the crystal's structure and ground state.", "r²SCAN can choose the wrong magnetic order, or give one to a crystal that really has none."], "caution": "Some of these results are doubtful; see the notes after them.", "values": {"electron_mass_mₑ": 28, "electron_masses_by_direction_mₑ": {"at 8° from the normal to the ab plane": 21, "along b": 27, "at 8° from a": 44}, "electron_density_of_states_mass_mₑ": 15, "effective_density_of_conduction_states_at_300_K_per_cm3": 1.5e+21, "conduction_bottom_at": "zone-boundary point k = (1, 0, −0.5)", "distance_to_the_next_conduction_band_of_its_spin_eV": 0.0, "distance_to_the_conduction_bottom_of_the_other_spin_eV": 0.47, "hole_mass_mₑ": 19, "hole_masses_by_direction_mₑ": {"at 7° from the normal to the bc plane": 14, "along b": 19, "at 7° from c": 30}, "hole_density_of_states_mass_mₑ": 11, "effective_density_of_valence_states_at_300_K_per_cm3": 9.6e+20, "valence_top_at": "Γ", "distance_to_the_next_valence_band_of_its_spin_eV": "over 3", "distance_to_the_valence_top_of_the_other_spin_eV": "over 3"}, "structure": {"cell": {"a": 9.069, "b": 5.757, "c": 5.302, "beta": 123.26}, "sites": [["Zn", "2a", 0, 0, 0], ["Nb", "2d", 0, 0.5, 0.5], ["F", "4i", 0.2528, 0, 0.1318], ["F", "8j", 0.0538, 0.2495, 0.3091]], "relaxed_in": "r²SCAN", "starting_structure": "a calculated one from the Open Quantum Materials Database"}, "ground_state": {"method": "r²SCAN", "program": "dft", "energy_above_hull_meV_per_atom": 24, "magnetic_order": "ferromagnetic", "kind_of_order_is_decided_in_this_method": false}, "notes_on_the_results": {"notes": ["Holes, whose edge lies at Γ: 13.6 mₑ at 7° from the normal to the bc plane, 19.1 along b and 29.6 at 7° from c, with a harmonic mean of 18.8. Their density-of-states mass, that of one band with both spins which would hold as many carriers as all their valleys do, is 11.4 mₑ. At the edge's own wavevector, the next band of its spin lies 5.22 eV lower. Among the states within 0.1 eV of the edge, that vertical distance falls to about 4.47 eV. The other spin's edge lies about 4.51 eV lower.", "The gap of these bands, 0.76 eV, is well under HSE06's, 2.32, so their edges may be other states than the real ones, or have other shapes.", "The remaining notes are on the crystal's structure and ground state.", "The crystal's relaxation began in space group Fm-3m with 8 atoms in the primitive cell, and didn't keep that symmetry.", "The magnetic order is undecided, since the lowest states are too close to rank with confidence.", "The gap depends on the order: in r²SCAN and on the same k-points, another state, with opposed spins and no net moment, has a gap that is 0.08 eV wider.", "Without a U, the gap in r²SCAN of a compound with moments on an open d shell can be several times too narrow."]}, "run_times": {"this_property": ["r²SCAN single point with band energies, 5 runs (8 atoms, 7×7×7 k-mesh, spin-polarised): from 11 s (bands at 1 k-point) to 41 s (bands at 320 k-points) on 16 vCPUs, summing to 1.8 min.", "BoltzTraP2, band interpolation and Boltzmann transport (8 atoms, 4 bands, 233 irreducible k-points): 5 s on 4 vCPUs (AMD EPYC).", "Together these used 28 vCPU-minutes."]}}